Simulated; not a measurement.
{"formula": "InSn2Se4", "space_group": "I-42d", "property": "Mössbauer parameters", "of": {"nucleus": "119Sn"}, "method": {"name": "r²SCAN+rVV10", "program": "dft", "known_error": "In our tests its isomer shifts missed 27 measured ones by 0.12 mm/s on average, and its splittings were typically a quarter off, and too large for tin(II)."}, "notes": ["The parameters are for atoms at rest. Velocities are for the γ ray of 23.87 keV. The splitting has the sign of eQVzz, for the excited level's tabulated quadrupole moment Q of −132 mb (Stone, IAEA, INDC(NDS)-0833, 2021).", "The isomer shift is against CaSnO₃ or SnO₂, from the density at the nucleus by a straight line that is fitted to the measured shifts of 27 sites. How well it ranks similar crystals hasn't been tested.", "Spin–orbit coupling is left out, which can move the gradients at and beside In and Sn. In our tests it moved some heavy elements' by next to nothing, and Bi's in Bi₂Se₃ by over half.", "Where the asymmetry is near 1, the signs and Vzz's axis say little."], "values": {"sites": {"Sn": {"isomer_shift_mm_per_s": 3.17, "quadrupole_splitting_mm_per_s": -0.2, "Vzz_1e21_V_per_m2": 2.1, "asymmetry": 0.95, "Vzz_axis": "at right angles to c"}}}, "structure": {"cell": {"a": 9.883, "c": 8.018}, "sites": [["In", "4a", 0, 0, 0], ["Sn", "8d", 0.2725, 0.25, 0.125], ["Se", "16e", 0.0356, 0.2469, 0.8804]], "relaxed_in": "r²SCAN+rVV10", "starting_structure": "a calculated one from the Alexandria database"}, "ground_state": {"method": "r²SCAN+rVV10", "program": "dft", "energy_above_hull_meV_per_atom": 71, "magnetic_order": "none"}, "notes_on_the_results": {"notes": ["By Löwdin's projections, Sn's valence shell holds 1.71 s and 1.83 p electrons, of which the p orbital along the axis of Vzz holds 0.60 electrons, and the two across it 0.61 each on average. These counts move charge from anions to cations, so they compare only between sites with like neighbours, and to about 0.03 electron. In our tests an imbalance of under 0.2 electron followed the gradient poorly. In a few test crystals an s electron was worth about +3.6 mm/s of shift, and a p electron −0.4."]}, "run_times": {"this_property": ["r²SCAN+rVV10 single point with electric field gradients, 2 runs (14 atoms): 14 s (6×6×6 k-mesh) and 23 s (8×8×8 k-mesh) on 16 vCPUs (AMD EPYC).", "r²SCAN+rVV10 single point (14 atoms, 6×6×6 k-mesh): 24 s on 16 vCPUs (AMD EPYC).", "Together these used 16 vCPU-minutes."]}}